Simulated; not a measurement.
{"formula": "Nb2O5", "space_group": "P1", "property": "point defect", "of": {"defect": "Ti on Nb's site", "site": ["Nb", "1a", 0.9405, 0.3532, 0.5325]}, "method": {"name": "DD-RSH-CAM supercell at one k-point, with the atoms held where r²SCAN left them after a search in PBEsol, and corrected for its size", "program": "VASP 6.6.1, with our DFT code for the band gap and the permittivities, and pydefect 0.10.1 for the correction", "known_error": "Four deep acceptors' levels were 0.4 to 1.2 eV deeper than measured."}, "notes": ["Where Ti has a partly filled d or f shell, its levels are less sure, since its structures and spins come from semilocal functionals, and a hybrid too can misplace such a shell.", "This Ti has no valence electron left to give once the defect's charge is −1, so at +1 the further holes are on the host's atoms. Only the nearest neighbours are listed, so longer bonds may be left out.", "The remaining notes are on the crystal's structure and ground state.", "The gap in r²SCAN is typically 20 to 30% too narrow, by our tests."], "caution": "Some of these results are doubtful; see the notes after them.", "values": {"host_band_gap_eV": 4.03, "stable_charges": null, "transition_levels": [{"charges": "+1/0", "above_valence_band_eV": null, "below_conduction_band_eV": null}, {"charges": "0/-1", "above_valence_band_eV": null, "below_conduction_band_eV": null}]}, "structure": {"cell": {"a": 3.809, "b": 14.487, "c": 15.202, "alpha": 104.89, "beta": 97.24, "gamma": 97.51}, "sites": [["Nb", "1a", 0, 0, 0], ["Nb", "1a", 0.008, 0.8072, 0.262], ["Nb", "1a", 0.0754, 0.6235, 0.5349], ["Nb", "1a", 0.1689, 0.0757, 0.2613], ["Nb", "1a", 0.2097, 0.8895, 0.5351], ["Nb", "1a", 0.3432, 0.1587, 0.5313], ["Nb", "1a", 0.423, 0.1159, 0.7341], ["Nb", "1a", 0.5553, 0.3851, 0.7303], ["Nb", "1a", 0.6019, 0.1988, 0.0042], ["Nb", "1a", 0.688, 0.651, 0.7304], ["Nb", "1a", 0.7101, 0.4674, 0.0036], ["Nb", "1a", 0.768, 0.2745, 0.2655], ["Nb", "1a", 0.8255, 0.9214, 0.733], ["Nb", "1a", 0.8357, 0.7285, -0.0005], ["Nb", "1a", 0.928, 0.5461, 0.266], ["Nb", "1a", 0.9405, 0.3532, 0.5325], ["O", "1a", 0.0117, 0.481, 0.5476], ["O", "1a", 0.0267, 0.3696, 0.6881], ["O", "1a", 0.0755, 0.1592, 0.9925], ["O", "1a", 0.0913, 0.0523, 0.1314], ["O", "1a", 0.1092, 0.9524, 0.2643], ["O", "1a", 0.1387, 0.871, 0.4155], ["O", "1a", 0.1511, 0.7612, 0.5462], ["O", "1a", 0.1703, 0.6519, 0.6942], ["O", "1a", 0.2131, 0.4517, 0.9858], ["O", "1a", 0.2555, 0.2392, 0.2746], ["O", "1a", 0.2619, 0.1178, 0.4089], ["O", "1a", 0.3082, 0.0476, 0.5731], ["O", "1a", 0.3274, 0.9517, 0.7067], ["O", "1a", 0.3563, 0.7397, 0.9881], ["O", "1a", 0.4061, 0.5345, 0.2771], ["O", "1a", 0.4386, 0.3228, 0.5587], ["O", "1a", 0.4579, 0.227, 0.6925], ["O", "1a", 0.5049, 0.1567, 0.8565], ["O", "1a", 0.5127, 0.0353, 0.9908], ["O", "1a", 0.5456, 0.8228, 0.2799], ["O", "1a", 0.5936, 0.6226, 0.571], ["O", "1a", 0.614, 0.5133, 0.7192], ["O", "1a", 0.6228, 0.4037, 0.85], ["O", "1a", 0.6622, 0.3221, 1.0011], ["O", "1a", 0.677, 0.2222, 0.134], ["O", "1a", 0.6936, 0.1153, 0.273], ["O", "1a", 0.7388, 0.905, 0.5773], ["O", "1a", 0.7534, 0.7935, 0.7177], ["O", "1a", 0.7692, 0.695, 0.8523], ["O", "1a", 0.7851, 0.5934, 0.9846], ["O", "1a", 0.8139, 0.5069, 0.1333], ["O", "1a", 0.8325, 0.3995, 0.2702], ["O", "1a", 0.8555, 0.3051, 0.4093], ["O", "1a", 0.869, 0.1975, 0.5442], ["O", "1a", 0.8972, 0.0771, 0.7213], ["O", "1a", 0.9118, 0.9694, 0.8561], ["O", "1a", 0.9329, 0.8749, 0.9952], ["O", "1a", 0.9397, 0.7677, 0.1322], ["O", "1a", 0.9814, 0.6812, 0.2809], ["O", "1a", 0.9927, 0.5796, 0.4129]], "relaxed_in": "r²SCAN", "starting_structure": "a calculated one from the Materials Project"}, "ground_state": {"method": "r²SCAN", "program": "our DFT code", "energy_above_hull_meV_per_atom": 0, "magnetic_order": "none"}, "notes_on_the_results": {"notes": ["Charges from +1 to −1 were calculated, in a supercell of 168 atoms whose images lie 11.4 Å apart. There, at one mean-value k-point, away from Γ, VASP relaxed twelve defect structures with PBEsol, and then, with r²SCAN, the best at each charge that the defect held. A relaxation stops, often at its first step in the second functional, once it is predicted to gain under 4 meV more in the first or 8 meV in the second, and that gain is counted. One that runs out of steps may have up to 50 meV left. The size correction (after Kumagai and Oba) uses a static permittivity of 25 to 42 by axis. Of three sites it is on the one that is lowest at a charge of −1, by 0.58 and 1.02 eV in PBEsol. Its other charges were started only there, and on another site its levels may differ. Of the 16 sites that Nb has, only three were calculated.", "VASP then ran DD-RSH-CAM on three of the defect's structures and on the perfect cell, with the atoms held. Those are the states that were stable in r²SCAN or might become so, with any other spin that lay lowest in PBEsol but that neither of the two could hold, and the hybrid hasn't tested any other charge. The valence-band top is the perfect cell's highest level, moved by r²SCAN's step from its k-point to the true top, and the gap of 4.0 eV is DD-RSH-CAM's by our DFT code. DD-RSH-CAM's share of exact exchange falls from 100% at short range to 21% at long range, which is the inverse of the crystal's electronic permittivity, and is half way between at 0.4 Å. Where a band edge is made of d levels whose shell isn't full, DD-RSH-CAM's gap can be far too wide: by 1 to 3 eV in the monoxides from MnO to NiO (Liu et al., 2020, J. Phys.: Condens. Matter 32, 015502). In our tests it is 0.7 eV too wide in TiO₂, whose shell is empty, and in LiCoO₂, whose cobalt has no moment, it is 6.5 eV where HSE06 gives 4.2.", "The study in r²SCAN has these doubts. A hole traps itself beside it by 0.75 eV, and in the perfect crystal by 0.73 eV, so the defect hardly binds it, and the energy and levels at a charge of 0 aren't counted. The hybrid ran only on its structures, so a level beside a charge of 0 isn't settled here either.", "As the Fermi level rises through the gap, the defect's charge seems to go from +1 to 0, then −1. (+1/0) isn't settled, and came out 1.00 eV above the valence-band top and 3.03 eV below the conduction-band bottom. (0/−1) isn't settled, and came out 1.56 eV above the valence-band top and 2.46 eV below the conduction-band bottom.", "Counting from the valence-band top, the study from r²SCAN's energies, in HSE06's gap of 3.0 eV, has (+1/0) unsettled at 0.39 eV; (0/−1) at 0.75 eV. That puts (0/−1) 2.30 eV below HSE06's conduction-band bottom. That study's energy at a charge of 0 isn't plain r²SCAN's, whose self-interaction tends to spread a carrier. The trapped hole's energy is taken from its orbital, as calculated in the same structure without that carrier. Not all of that study's levels are settled.", "At a charge of −1, it has 4 O at 1.75 to 2.00 Å, where Nb had 4 O at 1.79 to 2.02 Å. At a charge of 0, with one unpaired electron and 59% of the atoms' spin on one O, it has 4 O at 1.74 to 1.99 Å, where Nb had 4 O at 1.79 to 2.02 Å. At a charge of +1, it has 6 O at 1.85 to 1.98 Å, where Nb had 4 O at 1.79 to 2.02 Å, and lies 0.4 Å off the site, and one O atom has moved 1.2 Å off its site, and two O have formed a bond of 1.50 Å.", "At a charge of 0, DD-RSH-CAM leaves a force of 1.6 eV/Å, net of any in the perfect cell, on an atom, so that state might gain up to some tenths of an eV by relaxing. With self-interaction taken out, the study in r²SCAN traps a hole 0.75 eV from the valence-band top, at a charge of 0. Methods can differ by half an eV or more on such a carrier, even on one structure.", "Another form of this crystal is 4 meV per atom lower, so this one may be unstable to a distortion that this supercell can't hold."]}, "run_times": {"this_property": ["Our DFT code, r²SCAN DFPT permittivity and Born charges with their ground state (56 atoms, 24 k-points, further k-points of its own for the field's response): 3.9 min on 16 vCPUs (Intel Xeon).", "Our DFT code, RPA@r²SCAN dielectric matrix at one q-point with its ground state (56 atoms, 2 k-points, 3,306 empty bands, 100 eV screening cutoff): 7.2 min on 16 vCPUs (Intel Xeon).", "Our DFT code, DD-RSH-CAM single point (56 atoms, 10 k-points): 7.9 min on 32 vCPUs (Intel Xeon).", "Our DFT code, DD-RSH-CAM's screened stand-in single point with band energies (56 atoms, 10 k-points, bands at 3 k-points): 15 min on 32 vCPUs (Intel Xeon).", "Our DFT code, r²SCAN single point, 2 runs (56 atoms): 33 s (16 k-points) and 87 s (56 k-points) on 16 vCPUs (Intel Xeon).", "Our DFT code, HSE06 single point with band energies (56 atoms, 10 k-points, bands at 3 k-points): 11 min on 32 vCPUs (Intel Xeon).", "Our DFT code, r²SCAN single point with band energies (56 atoms, 24 k-points, bands at 4 k-points): 13 s on 16 vCPUs (AMD EPYC).", "Our DFT code, r²SCAN DFPT Γ-point phonons, permittivity and Born charges with their ground state (56 atoms, 24 k-points, further k-points of its own for the field's response): 20 min on 16 vCPUs (AMD EPYC).", "pydefect, finite-size charge corrections, 22 runs: 2 to 6 s each on 4 vCPUs, summing to 76 s.", "Its runs, timed or not, include those on the perfect crystal, and the semilocal search for the defect's structures."]}}